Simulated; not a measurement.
{"formula": "Rb4NaCd3F12", "space_group": "Im-3m", "property": "Bader charges", "method": {"name": "r²SCAN, with Bader's analysis of the density", "program": "our DFT code", "known_error": "In our tests on over 100 crystals, our DFT code's and VASP's mean charges of an element differed by 0.01 e in the median, and by about 0.3 e at most, in perchlorates, where our DFT code's match a calculation with all the electrons."}, "notes": ["A Bader charge is not an oxidation state: in a salt it's usually smaller, and in an alloy it also counts how the atoms share the space.", "Our own script averages the atoms' charges, and gives any maximum of the density on a bond between two like atoms of a non-metal or metalloid to those atoms.", "Electrons between the atoms, as in an electride, count as an atom's unless the density has a maximum there.", "The remaining notes are on the crystal's structure and ground state.", "Without a U, r²SCAN can turn an insulating oxide or halide with moments into a metal.", "r²SCAN can give a metal moments that are too large, or that the real one lacks, and can choose the wrong order."], "caution": "The crystal's structure or ground state is in some doubt; see the notes after the results.", "structure": {"cell": {"a": 8.769}, "sites": [["Rb", "8c", 0.25, 0.25, 0.25], ["Na", "2a", 0, 0, 0], ["Cd", "6b", 0, 0.5, 0.5], ["F", "12d", 0.25, 0, 0.5], ["F", "12e", 0.2576, 0, 0]], "relaxed_in": "r²SCAN", "starting_structure": "a calculated one from the Alexandria database"}, "values": {"mean_charges_e": {"Rb": 0.91, "Na": 0.9, "Cd": 1.55, "F": -0.77}, "mean_basin_volumes_Å3": {"Rb": 25.4, "Na": 7.8, "Cd": 13.1, "F": 15.7}}, "ground_state": {"method": "r²SCAN", "program": "our DFT code", "energy_above_hull_meV_per_atom": 0, "magnetic_order": "ferromagnetic", "kind_of_order_is_decided_in_this_method": false}, "notes_on_the_results": {"notes": ["The remaining notes are on the crystal's structure and ground state.", "The ground state's Fermi level lies about 0.1 eV below a gap of about 4.8 eV, with 1 hole between them for every 20 atoms. A functional without exact exchange, or a high symmetry, can spread out a carrier that the real crystal traps."]}, "run_times": {"this_property": ["Our DFT code, r²SCAN single point with Bader charges (20 atoms, 7×7×7 k-mesh, spin-polarised): 14 s on 16 vCPUs (AMD EPYC)."]}}